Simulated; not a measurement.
{"formula": "GdPd", "space_group": "Cmcm", "property": "relaxed structure and ground state", "method": {"name": "revPBE", "program": "dft", "in_general": "The crystal is relaxed with density functional theory in a plane-wave PAW code, using revPBE, a GGA functional, with spin. DFT starts from a learned potential's guess (PET-MAD or PET-OMat) where that lies near the starting structure, and from the starting structure too where the guess goes far. A few collinear magnetic orders are tried wherever a moment survives, and the relaxation keeps the starting symmetry unless such an order lowers it. All this is at 0 K, for perfectly ordered crystals, without zero-point energy, spin–orbit coupling, a Hubbard U or long-range dispersion forces."}, "caution": "Some of these results are doubtful; see the notes after them.", "structure": {"cell": {"a": 3.835, "b": 10.818, "c": 4.596}, "sites": [["Gd", "4c", 0, 0.1371, 0.25], ["Pd", "4c", 0, 0.4141, 0.25]], "relaxed_in": "revPBE", "starting_structure": "a measured one from the Crystallography Open Database", "before_relaxation": {"space_group": "Cmcm", "cell": {"a": 3.736, "b": 10.55, "c": 4.548}, "sites": [["Gd", "4c", 0, 0.14, 0.25], ["Pd", "4c", 0, 0.415, 0.25]]}}, "values": {"volume_Å3_per_atom": 23.84, "density_g_per_cm3": 9.18, "formation_energy_eV_per_atom": -0.865, "band_gap_eV": 0.0, "magnetic_order": "antiferromagnetic", "net_spin_moment_μB_per_formula_unit": 0.0, "largest_atomic_spin_moment_μB": 6.98}, "measured": ["Measured at an unlisted temperature: a = 3.736 Å, b = 10.550 Å and c = 4.548 Å (Comptes Rendus Hebdomadaires des Seances de l'Academie des Sciences, Serie B 266, 1483, 1968; COD 1522695). The relaxed volume is 6.4% larger. In the measured cell, the relaxed fractional coordinates put every atom within 0.04 Å of its measured place."], "notes_on_the_results": {"notes": ["Relaxed GdPd: space group Cmcm, 4 atoms in the primitive cell, 23.84 Å³ per atom, 9.18 g/cm³", "Neighbours: Gd has 7 Pd (1 at 3.00, 4 at 3.04 and 2 at 3.08 Å) and 8 Gd (2 at 3.75, 2 at 3.84 and 4 at 3.86 Å). Pd has 2 Pd at 2.96 Å and 7 Gd (1 at 3.00, 4 at 3.04 and 2 at 3.08 Å).", "Formation energy: −0.865 eV per atom, from ferromagnetic hcp Gd (space group P6_3/mmc) and fcc Pd (space group Fm-3m, ferromagnetic in revPBE, unlike the real metal).", "Magnetism: undecided, since the lowest states are too close to rank with confidence. One has a net moment of 7.2 μB per formula unit, and the results here are for another, which is antiferromagnetic, with no net moment. Spins are opposed in all of the Gd–Gd pairs at 3.75 Å and in all at 3.84 Å. The spins form (110) layers 1.0 to 2.6 Å apart, two up and two down. The moments within atomic spheres, whose radii are about 0.4 of each atom's shortest bond and so grow with it, are Gd ±6.98 μB.", "This is the lowest state found from nine collinear starts. On the structure relaxed from parallel spins, rougher runs with fewer k-points give the states these energies in meV per Gd, by the share of Gd–Gd pairs that are opposed: this order (all at 3.76 Å, all at 3.83 Å, half at 3.86 Å and half at 5.73 Å), −5.4; half at 3.76 Å, all at 3.83 Å, half at 3.86 Å and half at 5.73 Å, −4.2; none at 3.76 Å, none at 3.83 Å, all at 3.86 Å and all at 5.73 Å, −1.4; all at 3.76 Å, none at 3.83 Å, all at 3.86 Å and none at 5.73 Å, −1.4; parallel, 0. With each relaxed and with the full k-points, this state lies 3.2 meV per Gd below parallel spins. The list leaves out further states, from −1.0 up.", "This order strains the crystal by up to 0.2%, which is averaged out in the structure above.", "Band gap (revPBE): none, so it is a metal. The density of states at the Fermi level, averaged over about 0.1 eV, is 0.80 per eV per atom."]}, "run_times": {"this_calculation": ["revPBE single point, 11 runs (spin-polarised): from 4 s (4 atoms, 120 k-points) to 14 s (8 atoms, 192 k-points, light settings) on 4 vCPUs (AMD EPYC), summing to 1.7 min.", "revPBE single point, 2 runs (8 atoms, spin-polarised): 6 s (192 k-points, light settings) and 20 s (1,080 k-points) on 16 vCPUs (AMD EPYC).", "revPBE relaxation (4 atoms, 420 k-points, spin-polarised, 5 steps): 12 s on 4 vCPUs (AMD EPYC).", "revPBE relaxation, 2 runs (spin-polarised): 23 s (4 atoms, 2,160 k-points, 5 steps) and 29 s (8 atoms, 1,080 k-points, 4 steps) on 16 vCPUs (AMD EPYC).", "revPBE single point with band energies (8 atoms, 1,080 k-points, bands at 335 k-points, spin-polarised): 33 s on 16 vCPUs (AMD EPYC).", "Together these used 37 vCPU-minutes."]}}